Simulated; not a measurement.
{"formula": "Mg5Ag2In2", "space_group": "Cmce", "property": "orbital make-up of the electronic states", "method": {"name": "r²SCAN, with Löwdin's projections of the states", "program": "our DFT code", "known_error": "In our tests on 61 crystals, our DFT code and VASP agreed within 0.05 eV on a centre and 1 point on a share nine times in ten, but another choice of orbitals often changes a share by 10 to 60% of itself, and typically moves a centre by 0.1 eV, or by 0.3 for an early metal's d and 0.7 for a metal's p."}, "notes": ["Our DFT code projects the states on free atoms' orbitals, made orthogonal by Löwdin's method, and our own script averages over energy, so counts and shares are approximate.", "A shell's centre is the mean energy of the middle 80% of its filled states, over all its element's atoms, and its marks are the means around their 10% and 90% points. Its count includes its share of the bonds, so a formally empty shell has one too.", "Energies are from the Fermi level, and states are counted down to −12 eV, or −17 for In 5s and In 5p. A shell may have gaps between its marks, so its centre is a mean and needn't be a level. Weight in a distant band can pull a mark far out, and the centre too.", "Densities of states are of both spins, and are converged to about 5%, except beside narrow peaks and in dips. Those at the Fermi level are averaged over about 0.1 eV, so beside a steep edge they take in its tail.", "These states are calculated without spin–orbit coupling, which would split In 5p."], "caution": "Some of these results are doubtful; see the notes after them.", "values": {"filled_shells": {"Ag 4d": {"electrons_per_atom": 9.9, "centre_eV": -5.51, "lower_mark_eV": -6.1, "upper_mark_eV": -4.9}, "In 5s": {"electrons_per_atom": 1.7, "centre_eV": -5.29, "lower_mark_eV": -7.5, "upper_mark_eV": -1.7}, "In 5p": {"electrons_per_atom": 3.0, "centre_eV": -2.24, "lower_mark_eV": -5.5, "upper_mark_eV": -0.5}}, "states_at_the_fermi_level_per_eV_per_atom": 0.37, "mean_states_per_eV_per_atom_in_ranges_from_the_fermi_level": {"−1.5 to 0 eV": 0.36, "−0.3 to 0 eV": 0.34, "0 to 0.3 eV": 0.39, "0 to 1.5 eV": 0.37}, "shares_at_the_fermi_level_percent": {"In 5p": 40, "In 5s": 5, "Ag 4d": 2, "the rest": 53}, "states_at_the_fermi_level_per_eV_per_atom_of_its_element": {"Ag 4d": 0.026, "In 5s": 0.085, "In 5p": 0.66}}, "structure": {"cell": {"a": 14.536, "b": 7.393, "c": 7.444}, "sites": [["Mg", "4a", 0, 0, 0], ["Mg", "16g", 0.1223, 0.1634, 0.333], ["Ag", "8f", 0, 0.1338, 0.6336], ["In", "8d", 0.2125, 0, 0]], "relaxed_in": "r²SCAN", "starting_structure": "a calculated one from the Alexandria database"}, "ground_state": {"method": "r²SCAN", "program": "our DFT code", "energy_above_hull_meV_per_atom": 99, "magnetic_order": "none"}, "notes_on_the_results": {"notes": ["Within 1.5 eV of the Fermi level the density of states, per eV and atom and averaged over about 0.1 eV, is highest (0.41) at the upper end of that range. Within 1.5 eV of the Fermi level it is lowest (0.31) at +0.65 eV.", "The rest of the states lies in shells that aren't named, such as most elements' outer s, or in no orbital, as between the atoms. At the Fermi level it is so large that the named shells are a poor description. Most metals' empty p shells aren't projected on, so their neighbours' counts and shares take in part of that weight."]}, "run_times": {"this_property": ["Our DFT code, r²SCAN single point with density of states (18 atoms, 180 k-points, 900-point k-mesh for the density of states): 29 s on 16 vCPUs (AMD EPYC)."]}}